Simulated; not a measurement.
{"formula": "BaMg2AuGe", "space_group": "I4mm", "property": "relaxed structure and formation energy", "method": {"name": "r²SCAN", "program": "dft", "known_error": "On alloys and other crystals with few anions or none in our tests, it missed measured formation enthalpies by 0.05 eV per atom and volumes by 1.5% on average. Its competing phases and elements may have used one too. Put on one zero, their energies agreed within 0.13 meV per atom in nine of ten, but about one magnetic run in fifty ended in another state."}, "notes": ["A learned potential took the relaxation's first steps, and DFT finished it. No distortion of lower symmetry was looked for, except any that an order of spins or orbitals brings, so the crystal may be unstable against one.", "The values with spin–orbit coupling rest on a further run, with no atom moved. All the others leave it out.", "The hull is built from a list of measured and predicted phases of these elements, in the same method. Most of those were relaxed by a learned potential and then loosely by DFT, which in a few left the potential's cell as it was.", "In our tests the cohesive energies of 22 transition metals missed by 0.4 eV per atom on average, and a compound carries its elements' errors in proportion.", "The states at the Fermi level are averaged over about 0.1 eV.", "The formation energy is relative to bcc Ba, hcp Mg, fcc Au and diamond Ge.", "Our list of phases has no other structure of this formula, so none was compared."], "structure": {"cell": {"a": 4.586, "c": 11.837}, "sites": [["Ba", "2a", 0, 0, 0], ["Mg", "4b", 0, 0.5, 0.242], ["Au", "2a", 0, 0, 0.3785], ["Ge", "2a", 0, 0, 0.6088]], "relaxed_in": "r²SCAN", "before_relaxation": {"source": "a calculated one from the Open Quantum Materials Database", "space_group": "I4mm", "cell": {"a": 4.614, "c": 11.922}, "sites": [["Ba", "2a", 0, 0, 0], ["Mg", "4b", 0, 0.5, 0.2422], ["Au", "2a", 0, 0, 0.3781], ["Ge", "2a", 0, 0, 0.608]]}}, "values": {"formation_energy_eV_per_atom": -0.616, "energy_above_hull_meV_per_atom": 14, "cohesive_energy_eV_per_atom": 3.17, "band_gap_eV": 0.0, "states_at_fermi_level_per_eV_per_atom": 0.39, "unenhanced_sommerfeld_coefficient_mJ_per_K2_per_mol_of_atoms": 0.91, "density_g_per_cm3": 6.08, "volume_Å3_per_atom": 24.89, "magnetic_order": "none", "formation_energy_with_spin_orbit_eV_per_atom": -0.624, "band_gap_with_spin_orbit_eV": 0.0, "states_at_fermi_level_with_spin_orbit_per_eV_per_atom": 0.39, "dimensions_of_bonding": 3, "is_polar": true, "nearest_neighbours_Å": {"Au–Ge": 2.73, "Mg–Ge": 2.78, "Ba–Ge": 3.49}, "neighbours": {"Ba": "4 Ge at 3.49 Å, 4 Au at 3.55 Å and 8 Mg (4 at 3.67 and 4 at 3.82 Å)", "Mg": "2 Ge at 2.78 Å, 2 Au at 2.80 Å, 4 Mg at 3.24 Å and 4 Ba (2 at 3.67 and 2 at 3.82 Å)", "Au": "1 Ge at 2.73 Å, 4 Mg at 2.80 Å and 4 Ba at 3.55 Å", "Ge": "1 Au at 2.73 Å, 4 Mg at 2.78 Å and 4 Ba at 3.49 Å"}, "lowest_mixture_of_other_formulas": [{"formula": "BaMgGe", "space_group": "P4/nmm", "share_of_atoms": 0.6, "formation_energy_eV_per_atom": -0.643, "structure_is_from": "the Materials Project"}, {"formula": "MgAu", "space_group": "Pm-3m", "share_of_atoms": 0.4, "formation_energy_eV_per_atom": -0.61, "structure_is_from": "the Materials Project"}], "energy_above_that_mixture_meV_per_atom": 14}, "notes_on_the_results": {"notes": ["No moments survive from a start with parallel spins. The first, coarse run had moments, which died in the relaxation."]}, "run_times": {"relaxation_and_ground_state": ["The learned potential PET-MAD, first guess at the structure, which DFT may not use (5 atoms): 13 s on 4 vCPUs (AMD EPYC).", "r²SCAN single point, 4 runs (5 atoms): from 7 s (243 k-points, light settings) to 14 s (864 k-points) on 4 vCPUs (AMD EPYC), summing to 42 s.", "r²SCAN relaxation (5 atoms, 288 k-points, spin-polarised, 5 steps): 24 s on 4 vCPUs (AMD EPYC).", "r²SCAN relaxation (5 atoms, 864 k-points, 5 steps): 10 s on 16 vCPUs (AMD EPYC).", "r²SCAN single point with band energies (5 atoms, 400 k-points, bands at 153 k-points): 25 s on 4 vCPUs (AMD EPYC).", "r²SCAN single point with density of states (5 atoms, 147 k-points, 1,176-point k-mesh for the density of states): 15 s on 4 vCPUs (AMD EPYC).", "r²SCAN+SOC single point with density of states (5 atoms, 147 k-points, 1,176-point k-mesh for the density of states): 20 s on 16 vCPUs (AMD EPYC).", "Together these used 16 vCPU-minutes."]}}